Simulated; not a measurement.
{"formula": "Am2OI3", "space_group": "C2/m", "property": "orbital make-up of the electronic states", "method": {"name": "r²SCAN+rVV10, with Löwdin's projections of the states", "program": "our DFT code", "known_error": "In our tests on 61 crystals, our DFT code and VASP agreed within 0.05 eV on a centre and 1 point on a share nine times in ten, but another choice of orbitals often changes a share by 10 to 60% of itself, and typically moves a centre by 0.1 eV, or by 0.3 for an early metal's d and 0.7 for a metal's p."}, "notes": ["Our DFT code projects the states on free atoms' orbitals, made orthogonal by Löwdin's method, and our own script averages over energy, so counts and shares are approximate.", "A shell's centre is the mean energy of the middle 80% of its filled states, over all its element's atoms, and its marks are the means around their 10% and 90% points. Its count includes its share of the bonds, so a formally empty shell has one too.", "What a shell has below the lowest energy that is counted, as in the 2s bands of N, O and F, is left out, so its count can be short.", "Energies are from the Fermi level, and states are counted down to −12 eV. A shell may have gaps between its marks, so its centre is a mean and needn't be a level. Weight in a distant band can pull a mark far out, and the centre too.", "In reality the 5f states of Am are much changed by spin–orbit coupling and by correlation, which are left out, so their figures are only a rough guide.", "Densities of states are of both spins, and are converged to about 5%, except beside narrow peaks and in dips. Those at the Fermi level are averaged over about 0.1 eV, so beside a steep edge they take in its tail.", "The rest of the states lies in shells that aren't named, such as most elements' outer s, or in no orbital, as between the atoms. Most metals' empty p shells aren't projected on, so their neighbours' counts and shares take in part of that weight.", "The d shell of Am is wide enough to take in part of the neighbours' states, so its weight in the filled states and at the Fermi level can be too high.", "These states are calculated without spin–orbit coupling, which would split I 5p.", "The remaining notes are on the crystal's structure and ground state.", "Nearly all the compounds of Am from which the hull is built are copies of like elements' compounds, so a missing competing phase is likelier than usual.", "A partly filled 5f shell has several states in r²SCAN, and a calculation can end in one that is up to 0.1 eV per atom above the lowest, with another gap and another ranking of the magnetic orders. In our tests, r²SCAN's volumes for metals with moments on americium ran from 4 to 15% too large. In our tests against measurement, r²SCAN bound trivalent americium too weakly, by about 0.8 eV for each Am atom, and tetravalent by 0.4. So it can make americium divalent where it really isn't.", "The ground state's moments on americium are the spins alone, without the orbital moments that spin–orbit coupling brings. In trivalent americium, the usual kind, the orbital moment cancels the spin, so americium may really have no moment.", "DFT can miss strong correlation in the 5f bands of americium, so the real states at the Fermi level may be quite different.", "Without a U, r²SCAN+rVV10 can turn an insulating oxide or halide with moments into a metal.", "r²SCAN+rVV10 can give a metal moments that are too large, or that the real one lacks, and can choose the wrong order."], "caution": "The crystal's structure or ground state is in some doubt; see the notes after the results.", "values": {"filled_shells": {"Am 6d": {"electrons_per_atom": 1.3, "centre_eV": -3.64, "lower_mark_eV": -4.9, "upper_mark_eV": -1.6}, "Am 5f": {"electrons_per_atom": 6.6, "centre_eV": -0.66, "lower_mark_eV": -1.5, "upper_mark_eV": -0.3}, "O 2p": {"electrons_per_atom": 4.7, "centre_eV": -4.35, "lower_mark_eV": -5.0, "upper_mark_eV": -3.2}, "I 5p": {"electrons_per_atom": 5.1, "centre_eV": -2.99, "lower_mark_eV": -4.3, "upper_mark_eV": -1.8}}, "states_at_the_fermi_level_per_eV_per_atom": 0.71, "mean_states_per_eV_per_atom_in_ranges_from_the_fermi_level": {"−1.5 to 0 eV": 1.46, "−0.3 to 0 eV": 0.59, "0 to 0.3 eV": 0.55, "0 to 1.5 eV": 0.18}, "shares_at_the_fermi_level_percent": {"Am 5f": 83, "I 5p": 8, "O 2p": 4, "Am 6d": 3, "the rest": 1}, "states_at_the_fermi_level_per_eV_per_atom_of_its_element": {"Am 6d": 0.065, "Am 5f": 1.78, "O 2p": 0.18, "I 5p": 0.12}}, "structure": {"cell": {"a": 18.337, "b": 4.15, "c": 11.73, "beta": 120.27}, "sites": [["Am", "4i", 0.0775, 0, 0.4534], ["Am", "4i", 0.3719, 0, 0.2204], ["O", "4i", 0.0679, 0, 0.6453], ["I", "4i", 0.1611, 0, 0.0113], ["I", "4i", 0.275, 0, 0.3806], ["I", "4i", 0.4506, 0, 0.7707]], "relaxed_in": "r²SCAN+rVV10", "starting_structure": "a guess, made by putting other elements into a known structure and scaling its cell"}, "ground_state": {"method": "r²SCAN+rVV10", "program": "our DFT code", "energy_above_hull_meV_per_atom": 86, "magnetic_order": "ferromagnetic", "kind_of_order_is_decided_in_this_method": false}, "notes_on_the_results": {"notes": ["Within 1.5 eV of the Fermi level the density of states, per eV and atom and averaged over about 0.1 eV, is highest (3.73) at −0.60 eV. It stays above half of that from −0.88 to −0.38 eV. Unaveraged, it is under 0.002, as in a gap or a very light band, from about +0.22 to +0.57 eV.", "The remaining notes are on the crystal's structure and ground state.", "The magnetic order is undecided, since the lowest states are too close to rank with confidence."]}, "run_times": {"this_property": ["Our DFT code, r²SCAN+rVV10 single point with density of states (12 atoms, 9×9×9 k-mesh, 17×17×17 k-mesh for the density of states, spin-polarised): 19 min on 16 vCPUs (Intel Xeon)."]}}